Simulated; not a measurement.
{"formula": "Sc(NH3)Br3", "space_group": "P-1", "property": "surface energy and band edges", "of": {"face": "(0 1 0)", "termination": "Br, with Br at 1.09 Å beneath it as cut"}, "method": {"name": "r²SCAN+rVV10 on a slab, with HSE06 for the band edges that are marked so", "program": "dft", "known_error": "In our tests on ten faces, ionisation energies were on average 0.4 eV off in HSE06 and 0.8 in r²SCAN, and up to 1.1 and 1.7 too low (MgO), and seven faces' affinities 0.3 and 0.4 eV off on average, and up to 0.9 and 1.2; the surface energy is untested."}, "notes": ["Layers, chains or molecules can stay where the learned potential left them, with forces under the limit, so the outer atoms' moves are unsure.", "The cut isn't flat, but goes round some atoms.", "The cut breaks 2.9 Sc–Br (2.71 Å) bonds per nm², besides 2.9 H–Br (2.47 Å) contacts, for the two new faces together.", "The slab is bare and stoichiometric. A learned potential (PET-OMat) chose its cut and starting positions, from which r²SCAN+rVV10 relaxed it, with its middle held. A reconstruction may have been missed.", "The remaining notes are on the crystal's structure and ground state.", "The gap in r²SCAN+rVV10 is typically 20 to 30% too narrow, by our tests."], "caution": "Some of these results are doubtful; see the notes after them.", "structure": {"cell": {"a": 7.326, "b": 9.465, "c": 9.513, "alpha": 73.16, "beta": 77.44, "gamma": 79.06}, "sites": [["Sc", "2i", 0.0772, 0.1958, 0.4417], ["Sc", "2i", 0.4002, 0.3083, 0.0535], ["N", "2i", 0.2627, 0.2912, 0.5396], ["N", "2i", 0.3142, 0.794, 0.0412], ["H", "2i", 0.2057, 0.7702, 0.0044], ["H", "2i", 0.2331, 0.2671, 0.6535], ["H", "2i", 0.2498, 0.405, 0.5028], ["H", "2i", 0.2863, 0.7586, 0.1551], ["H", "2i", 0.3012, 0.9078, 0.0158], ["H", "2i", 0.4026, 0.254, 0.5135], ["Br", "2i", 0.0853, 0.4276, 0.2049], ["Br", "2i", 0.0973, 0.9586, 0.6728], ["Br", "2i", 0.2295, 0.6797, 0.4334], ["Br", "2i", 0.2245, 0.1845, 0.928], ["Br", "2i", 0.4051, 0.0799, 0.2937], ["Br", "2i", 0.4108, 0.5487, 0.8262]], "relaxed_in": "r²SCAN+rVV10", "starting_structure": "a measured one from the Crystallography Open Database", "slab": {"atoms": 96, "thickness_A": 26.9, "surface_cell": {"a": 7.33, "b": 9.51, "gamma": 102.6}}}, "values": {"surface_energy_J_per_m2": 0.26, "ionisation_energy_eV": 7.41, "electron_affinity_eV": 4.07, "ionisation_energy_hse06_eV": 7.9, "electron_affinity_hse06_eV": 3.6, "gap_at_face_eV": 3.35, "tensile_surface_stress_averaged_over_directions_N_per_m": 0.2, "outer_atoms_move_out_from_slab_middle_A": {"Br": -0.01}}, "ground_state": {"method": "r²SCAN+rVV10", "program": "dft", "energy_above_hull_meV_per_atom": 0, "magnetic_order": "none"}, "notes_on_the_results": {"notes": ["Relaxing moves Br atoms by up to 1.1 Å, so the values are of a face that has rearranged, and may no longer end as it was cut.", "Another cut of this face gives 0.28 J/m²."]}, "run_times": {"this_property": ["The learned potential PET-OMat, first guess at the structure, which DFT may not use (32 atoms): 16 s on 4 vCPUs (AMD EPYC).", "The learned potential PET-OMat, screening and relaxations of candidate slabs, 3 runs (at most 128 atoms): from 4.3 min (1 face) to 17 min (13 faces) on 16 vCPUs (AMD EPYC), summing to 26 min.", "r²SCAN+rVV10 relaxation in a fixed cell, 8 runs (cell with vacuum): from 42 s (64 atoms, 6 k-points, 8 steps) to 2.4 min (96 atoms, 6 k-points, 20 steps) on 16 vCPUs (AMD EPYC), summing to 9.6 min.", "r²SCAN+rVV10 single point, 15 runs: from 8 s (32 atoms, 24 k-points) to 34 s (96 atoms, 6 k-points, cell with vacuum) on 16 vCPUs (AMD EPYC), summing to 5.1 min.", "r²SCAN+rVV10 single point with band energies, 5 runs: from 8 s (32 atoms, 12 k-points, bands at 1 k-point) to 64 s (96 atoms, 9 k-points, bands at 17 k-points, cell with vacuum) on 16 vCPUs (AMD EPYC), summing to 3.9 min.", "r²SCAN+rVV10 single point with band energies (32 atoms, 8 k-points, bands at 1 k-point): 14 s on 4 vCPUs (AMD EPYC).", "HSE06 single point with band energies (32 atoms, 8 k-points, bands at 2 k-points): 21 s on 16 vCPUs (Intel Xeon).", "HSE06 single point, 4 runs (64 atoms, 4 k-points, cell with vacuum): 68 to 95 s each on 16 vCPUs (AMD EPYC), summing to 5.2 min.", "Together these used 13 vCPU-hours.", "These runs were for 4 cuts of its faces together."]}}